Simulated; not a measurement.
{"formula": "Ca2ZnGa2", "space_group": "C2/m", "property": "Bader charges", "method": {"name": "r²SCAN, with Bader's analysis of the density", "program": "our DFT code", "known_error": "In our tests on over 100 crystals, our DFT code's and VASP's mean charges of an element differed by 0.01 e in the median, and by about 0.3 e at most, in perchlorates, where our DFT code's match a calculation with all the electrons."}, "notes": ["Sites are numbered by element in the order of the structure's list, and are given only where an element's atoms differ by 0.05 e or more.", "A Bader charge is not an oxidation state: in a salt it's usually smaller, and in an alloy it also counts how the atoms share the space.", "Our own script averages the atoms' charges, and gives any maximum of the density on a bond between two like atoms of a non-metal or metalloid to those atoms.", "Electrons between the atoms, as in an electride, count as an atom's unless the density has a maximum there."], "values": {"mean_charges_e": {"Ca": 1.34, "Zn": -0.53, "Ga": -1.08}, "charges_of_unlike_sites_e": {"Ga1": -0.76, "Ga2": -1.4}, "mean_basin_volumes_Å3": {"Ca": 15.3, "Zn": 22.5, "Ga": 30.7}}, "structure": {"cell": {"a": 10.832, "b": 4.426, "c": 10.829, "beta": 118.22}, "sites": [["Ca", "4i", 0.0149, 0, 0.3339], ["Ca", "4i", 0.1917, 0, 0.1072], ["Zn", "4i", 0.2748, 0, 0.6498], ["Ga", "4i", 0.3595, 0, 0.4378], ["Ga", "4i", 0.4879, 0, 0.1147]], "relaxed_in": "r²SCAN", "starting_structure": "a calculated one from the Alexandria database"}, "ground_state": {"method": "r²SCAN", "program": "our DFT code", "energy_above_hull_meV_per_atom": 20, "magnetic_order": "none"}, "run_times": {"this_property": ["Our DFT code, r²SCAN single point with Bader charges (10 atoms, 450 k-points): 17 s on 16 vCPUs (AMD EPYC)."]}}